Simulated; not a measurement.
{"formula": "MgCrVO4", "space_group": "Imma", "property": "orbital make-up of the electronic states", "method": {"name": "r²SCAN+U (U = 1 eV on Cr and 1 eV on V), with Löwdin's projections of the states", "program": "our DFT code", "known_error": "In our tests on eleven compounds of Cr to Ni, VASP's U, which acts on other orbitals than our DFT code's, gave the d states 1 to 9 points more of the valence edge, in one made the lowest empty state another band's, and moved the d states' centre up by up to 0.4 eV and the anion's p down by up to 0.6 in the five where those were compared, while another choice of orbitals often changes a share by 10 to 60% of itself."}, "notes": ["Our DFT code projects the states on free atoms' orbitals, made orthogonal by Löwdin's method, and our own script averages over energy, so counts and shares are approximate.", "A shell's centre is the mean energy of the middle 80% of its filled states, over all its element's atoms, and its marks are the means around their 10% and 90% points. Its count includes its share of the bonds, so a formally empty shell has one too.", "What a shell has below the lowest energy that is counted, as in the 2s bands of N, O and F, is left out, so its count can be short.", "Energies are from the valence-band top, and states are counted down to −12 eV. A shell may have gaps between its marks, so its centre is a mean and needn't be a level. Weight in a distant band can pull a mark far out, and the centre too.", "The U lowers the filled states of the shell that it acts on and raises the empty ones, so these figures depend on its size.", "The shares of the highest filled and the lowest empty state are means over any states that are degenerate with them. Those within 0.3 eV can differ, since a flatter band nearby can outweigh that state.", "The rest of the states lies in shells that aren't named, such as most elements' outer s, or in no orbital, as between the atoms. Most metals' empty p shells aren't projected on, so their neighbours' counts and shares take in part of that weight.", "The remaining notes are on the crystal's structure and ground state.", "In our tests on oxides, the gap in r²SCAN with a U missed measured ones by 0.5 eV on average, and was about as often too wide as too narrow.", "r²SCAN+U can choose the wrong magnetic order, or give one to a crystal that really has none."], "caution": "The crystal's structure or ground state is in some doubt; see the notes after the results.", "structure": {"cell": {"a": 5.907, "b": 5.941, "c": 8.407}, "sites": [["Mg", "4e", 0, 0.25, 0.6263], ["Cr", "4a", 0, 0, 0], ["V", "4c", 0.25, 0.25, 0.25], ["O", "8h", 0, 0.0201, 0.2384], ["O", "8i", 0.2268, 0.25, 0.0075]], "relaxed_in": "r²SCAN+U (U = 1 eV on Cr and 1 eV on V)", "starting_structure": "a calculated one from the Materials Project"}, "values": {"filled_shells": {"Cr 3d": {"electrons_per_atom": 4.1, "centre_eV": -3.05, "lower_mark_eV": -6.1, "upper_mark_eV": -1.2}, "V 3d": {"electrons_per_atom": 3.1, "centre_eV": -2.45, "lower_mark_eV": -6.0, "upper_mark_eV": -0.2}, "O 2p": {"electrons_per_atom": 5.2, "centre_eV": -4.46, "lower_mark_eV": -6.2, "upper_mark_eV": -2.6}}, "shares_within_0.3_eV_of_the_valence_band_top_percent": {"V 3d": 75, "O 2p": 22, "Cr 3d": 1, "the rest": 2}, "shares_within_0.3_eV_of_the_conduction_band_bottom_percent": {"V 3d": 82, "O 2p": 12, "Cr 3d": 3, "the rest": 2}, "shares_of_the_highest_filled_state_percent": {"V 3d": 68, "O 2p": 30, "the rest": 2}, "shares_of_the_lowest_empty_state_percent": {"V 3d": 82, "O 2p": 9, "Cr 3d": 6, "the rest": 3}, "other_spins_edge_below_the_valence_band_top_eV": 0.72, "other_spins_edge_above_the_conduction_band_bottom_eV": 0.97, "top_and_bottom_have_opposite_spins": false}, "ground_state": {"method": "r²SCAN+U", "program": "our DFT code", "energy_above_hull_meV_per_atom": 5, "magnetic_order": "ferrimagnetic"}, "notes_on_the_results": {"notes": ["The remaining notes are on the crystal's structure and ground state.", "The electrons with a U may settle in several states, and this is the lowest that a search found in this cell."]}, "run_times": {"this_property": ["Our DFT code, r²SCAN+U single point with density of states (14 atoms, 5×5×5 k-mesh, 12×12×12 k-mesh for the density of states, spin-polarised): 66 s on 16 vCPUs (AMD EPYC)."]}}